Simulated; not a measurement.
{"property": "core-level binding energies and their shifts (XPS)", "surface": "bare Mo(110)", "species": "BuSH (butanethiol), adsorbed whole. Its S is bonded to 2 Mo of the surface.", "structure_from": "r²SCAN+rVV10 in our DFT code relaxed it, after a search with a learned potential. It's the lowest structure found in which the adsorbate stays whole, but the search also met a lower product of a reaction. In that functional it lies at -2.05 eV from the clean slab and the free adsorbate.", "series": ["Core levels after adsorption of H2S and the thiols, RSH, on bare Mo(110), changing the group R", "Core levels after adsorption of butyl compounds, BuX, on bare Mo(110), changing the head group X", "Core levels after adsorption of BuSH on the close-packed faces of bare metals, changing the metal", "Core levels after adsorption of BuSH on the metals, nitrides and oxides that meet in selective deposition, changing the surface"], "slab": "The slab was cut from the bulk crystal, with 4 atomic layers. The lowest 2 are held at the bulk's places. Here its cell has 64 Mo, 4 C, S and 10 H in all, on 1.12 nm², which makes 0.89 of the added species per nm².", "definition": "A binding energy is the energy that takes one electron out of that atom's core shell, with the other electrons relaxed and the nuclei held, as in the main line of an X-ray photoelectron spectrum (XPS). It counts from the Fermi level. For a shift from a gas, the clean face's work function is added. A shift is this line less the other, so that a positive one is a higher binding energy. Its initial-state part is the change in the depth of the shell's Kohn–Sham level without a hole, and its final-state part is the rest, which is negative where the hole is better screened. Satellites, multiplets and vibrations are left out.", "method": "Plane-wave PAW DFT in VASP 6.6.1, in r²SCAN, RPBE and PBEsol, all on that one structure, with a cutoff of 450 eV, real-space projectors, Gaussian smearing of 0.15 eV, a Γ-centred 3×3 mesh, and the Coulomb kernel cut off across the vacuum. The PAW files are Mo_sv, C, S_GW and H. Each energy is the difference of two self-consistent total energies, with and without the hole (ΔSCF). The hole is spherical and has no spin, and the rest of the core is frozen. The runs have no spin. The electron goes to the Fermi level. Our own classical correction, for a charge and its mirror image with the calculated dipole, takes out the repulsion of the hole's periodic images. Charges are Bader's, from critic2, and count the hole's own. They're only a rough guide to a shift, since a hole makes its atom's basin swell, and the border between two atoms of one element moves easily. So a species' gain of Bader electrons overstates what the hole draws from the slab, most of all where its atom is bonded to the surface. A bond here is a distance within about 0.4 Å of the sum of two covalent radii.", "scale": "The calculation gives only differences, so each functional is made to match one measured line of each element, which no shift depends on: S 2p3/2 at 170.2 eV in H2S gas (as given by Jolly, 1980); C 1s at 290.84 eV in CH4 gas (as given by Wang and Chong, 2025); Mo 3d5/2 at 227.9 eV from the Fermi level in molybdenum (as given by the X-Ray Data Booklet).", "known_errors": "Our lab check was on faces of metals, clean and with atoms or small molecules. r²SCAN missed 19 measured shifts of the substrate's own top atoms by 0.07 eV on average, or 20% of their mean size (RPBE by 0.06 eV and PBEsol by 0.06 eV), and by 0.1 at most, and had the right sign in 15 of the 15 of 0.2 eV or more. It missed 34 binding energies by 0.20 eV on average, or 0.05% (RPBE by 0.26 eV and PBEsol by 0.27 eV), and by 0.7 at most. In a change of those from one species or surface to another it missed by 0.29 eV, or 23% of the changes' mean size. That met our own marks. It had no case like this one, with such a species on this sort of substrate, so these values' errors may be larger. On the molecules by which we chose the PAW files, r²SCAN's shifts differed on average from those of all-electron PySCF, whose whole core relaxes, by 0.29 eV for S (6%; 6 molecules; 0.05 eV in the final-state part alone), 0.05 eV for C (1%; 10 molecules; 0.03 eV in the final-state part alone) and 0.17 eV for Mo (3%; 4 molecules; 0.04 eV in the final-state part alone). In tests on Al, Cu or Ru, a line moved by 0.02 eV on average and 0.07 at most with the holes twice as far apart, at the same coverage (6 holes, in PBEsol); by 0.01 eV on average and 0.02 at most with a finer k-mesh (6 holes, in PBEsol); by 0.04 eV on average and 0.14 at most with a cutoff of 600 eV and exact projectors (6 holes, in r²SCAN). At the top of a tall species the holes' distance moved one by 0.11 eV. No thicker slab of a metal was tested. No shift of a surface species from a free molecule was checked against measurements, and such a one also has the error of the face's vacuum level. The lines are for this coverage, and include the field of the species in the other cells. In three PBEsol tests outside metals, a quarter of the coverage moved a line by 0.14 to 0.37 eV, or 14 to 27% of the species' change to the vacuum level. A line also depends on its structure: bonds 0.02 Å shorter moved one molecule's Hf 4f by 0.22 eV.", "substrate": {"about": "Its own lines are of a hole in a supercell of 64 atoms of the bulk crystal, at the slab's calculated lattice. The scales' crystals have lattices of their own, so even a pure metal's line can differ a little from the one that sets its scale.", "binding_energy_eV": {"Mo 3d5/2": {"r²SCAN": 227.9, "RPBE": 227.9, "PBEsol": 227.9}}, "clean_face's_work_function_eV": {"r²SCAN": 4.63, "RPBE": 4.45, "PBEsol": 4.74}, "work_function_with_the_species_in_r²SCAN_eV": 3.7}, "lines": [{"line": "S 2p3/2", "atom": "S1", "which_is": "S in BuSH, bonded to H and C, and to 2 Mo of the surface", "atoms_like_it_with_itself": 1, "bond_lengths_ang": {"H": [1.36], "C": [1.85], "surface Mo": [2.42, 2.45]}, "height_over_the_clean_face's_outermost_heavy_atom_ang": 2.1, "binding_energy_eV": {"r²SCAN": 164.0, "RPBE": 163.98, "PBEsol": 163.98}, "shifts": [{"from": "free BuSH's S bonded to H and C", "eV": {"r²SCAN": -0.41, "RPBE": -0.59, "PBEsol": -0.36}, "initial-state_part_in_r²SCAN_eV": 2.82, "final-state_part_in_r²SCAN_eV": -3.23}], "in_r²SCAN": {"bader_charge_without_and_with_the_hole_e": [-0.21, -0.39], "species'_gain_of_bader_electrons_with_the_hole": 0.76, "correction_for_the_hole's_images_already_included_eV": 0.0}}, {"line": "C 1s", "atom": "C2", "which_is": "C in BuSH, bonded to 2 H, C and S", "atoms_like_it_with_itself": 1, "bond_lengths_ang": {"H": [1.09, 1.09], "C": [1.51], "S": [1.85]}, "height_over_the_clean_face's_outermost_heavy_atom_ang": 3.3, "binding_energy_eV": {"r²SCAN": 285.11, "RPBE": 285.08, "PBEsol": 285.09}, "shifts": [{"from": "free BuSH's C bonded to 2 H, C and S", "eV": {"r²SCAN": -1.54, "RPBE": -1.69, "PBEsol": -1.5}, "initial-state_part_in_r²SCAN_eV": 1.26, "final-state_part_in_r²SCAN_eV": -2.8}], "in_r²SCAN": {"bader_charge_without_and_with_the_hole_e": [-0.1, -1.08], "species'_gain_of_bader_electrons_with_the_hole": 0.7, "correction_for_the_hole's_images_already_included_eV": -0.03}}, {"line": "C 1s", "atom": "C3", "which_is": "C in BuSH, bonded to 2 H and 2 C", "atoms_like_it_with_itself": 2, "bond_lengths_ang": {"H": [1.1, 1.1], "C": [1.52, 1.52]}, "height_over_the_clean_face's_outermost_heavy_atom_ang": 4.1, "doubt": "With a hole in every cell the work function is under 2 eV, so the species probably draws too many electrons. In one such test, putting the holes twice as far apart cut those by 30%, and the line by 0.11 eV. The hole draws much of an electron from the slab, although it lies over 4 Å above the surface. That state may be weak in a spectrum, whose main line would then lie higher.", "binding_energy_eV": {"r²SCAN": 285.18, "RPBE": 285.2, "PBEsol": 285.12}, "shifts": [{"from": "free BuSH's C bonded to 2 H and 2 C (the mean of 2 such atoms, at 290.67 eV in r²SCAN)", "eV": {"r²SCAN": -0.86, "RPBE": -0.98, "PBEsol": -0.87}, "initial-state_part_in_r²SCAN_eV": 0.82, "final-state_part_in_r²SCAN_eV": -1.68}], "in_r²SCAN": {"bader_charge_without_and_with_the_hole_e": [0.07, -1.06], "species'_gain_of_bader_electrons_with_the_hole": 0.42, "range_of_the_like_atoms'_initial-state_shifts_from_this_one_eV": [0.0, 0.33], "correction_for_the_hole's_images_already_included_eV": -0.15}}, {"line": "C 1s", "atom": "C4", "which_is": "C in BuSH, bonded to 3 H and C", "atoms_like_it_with_itself": 1, "bond_lengths_ang": {"H": [1.09, 1.09, 1.09], "C": [1.52]}, "height_over_the_clean_face's_outermost_heavy_atom_ang": 4.3, "doubt": "With a hole in every cell the work function is under 2 eV, so the species probably draws too many electrons. In one such test, putting the holes twice as far apart cut those by 30%, and the line by 0.11 eV.", "binding_energy_eV": {"r²SCAN": 285.03, "RPBE": 285.08, "PBEsol": 284.96}, "shifts": [{"from": "free BuSH's C bonded to 3 H and C", "eV": {"r²SCAN": -0.98, "RPBE": -1.07, "PBEsol": -0.97}, "initial-state_part_in_r²SCAN_eV": 0.69, "final-state_part_in_r²SCAN_eV": -1.67}], "in_r²SCAN": {"bader_charge_without_and_with_the_hole_e": [0.04, -1.12], "species'_gain_of_bader_electrons_with_the_hole": 0.38, "correction_for_the_hole's_images_already_included_eV": -0.18}}, {"line": "Mo 3d5/2", "atom": "Mo5", "which_is": "surface Mo bonded to 10 Mo, and to S of the species", "atoms_like_it_with_itself": 2, "bond_lengths_ang": {"Mo": "2.68 to 3.17", "species S": [2.42]}, "height_over_the_clean_face's_outermost_heavy_atom_ang": 0.0, "binding_energy_eV": {"r²SCAN": 227.7, "RPBE": 227.69, "PBEsol": 227.69}, "shifts": [{"from": "the substrate's own line", "eV": {"r²SCAN": -0.19, "RPBE": -0.21, "PBEsol": -0.21}, "initial-state_part_in_r²SCAN_eV": -0.09, "final-state_part_in_r²SCAN_eV": -0.1}], "in_r²SCAN": {"bader_charge_without_and_with_the_hole_e": [0.12, -0.32], "range_of_the_like_atoms'_initial-state_shifts_from_this_one_eV": [0.0, 0.06], "correction_for_the_hole's_images_already_included_eV": 0.0}}], "agreement_of_the_functionals": {"shifts_whose_sign_they_agree_on": 5, "shifts_whose_sign_they_disagree_on": 0, "their_mean_span": "0.13 eV, or 16% of the shifts' mean size"}, "clean_face's_top_atoms'_binding_energies_in_r²SCAN_eV": ["Mo bonded to 10 Mo, 0.0 Å deep: 227.71", "Mo bonded to 14 Mo, 2.1 Å deep: 228.03"], "structure": {"about": "In Å, with z along the outward normal. The atoms with lines are numbered, and the rest of the species and the slab's nearest atoms follow.", "cell_ang": [[10.891, 0.0, 0.0], [-3.63, 10.268, 0.0], [0.0, 0.0, 22.0]], "atoms": ["S1 0.00 0.00 0.00", "C2 -0.14 1.34 1.27", "C3 -2.49 0.66 2.04", "C4 -3.91 1.17 2.25", "Mo5 -1.36 -0.01 -2.00", "C -1.57 1.76 1.53", "H -3.94 1.98 2.98", "H -4.33 1.55 1.31", "H -4.57 0.37 2.60", "H -2.51 -0.16 1.31", "H -2.09 0.25 2.97", "H -1.99 2.17 0.59", "H -1.55 2.60 2.23", "H 0.35 0.95 2.16", "H 0.46 2.16 0.86", "H -0.04 -1.04 0.87", "Mo 1.44 -0.08 -1.98", "Mo -0.41 1.23 -4.18", "Mo -2.25 2.55 -2.05", "Mo -4.05 -0.04 -2.05", "Mo -2.25 -1.33 -4.20", "Mo -0.42 -2.64 -2.08", "Mo 0.50 2.55 -2.09", "Mo -3.14 1.24 -4.19", "Mo 0.48 -1.32 -4.18", "Mo -3.15 -2.61 -2.06", "Mo -4.96 2.52 -2.05"]}, "run_times": ["the ground state of a slab in VASP, in PBEsol and then RPBE and then r²SCAN (79 atoms): 1,603 s on 16 vCPUs (AMD EPYC).", "a core hole of a slab in VASP, in PBEsol and then RPBE and then r²SCAN, 5 runs (79 atoms): 2,544 to 4,409 s each on 16 vCPUs (AMD EPYC, Intel Xeon)."]}